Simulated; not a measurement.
{"formula": "Tl3Bi2InTe6", "space_group": "C2/m", "property": "Bader charges", "method": {"name": "r²SCAN+rVV10, with Bader's analysis of the density", "program": "our DFT code", "known_error": "In our tests on over 100 crystals, our DFT code's and VASP's mean charges of an element differed by 0.01 e in the median, and by about 0.3 e at most, in perchlorates, where our DFT code's match a calculation with all the electrons."}, "notes": ["A Bader charge is not an oxidation state: in a salt it's usually smaller, and in an alloy it also counts how the atoms share the space.", "Our own script averages the atoms' charges, and gives any maximum of the density on a bond between two like atoms of a non-metal or metalloid to those atoms.", "The values leave out spin–orbit coupling.", "The remaining notes are on the crystal's structure and ground state.", "The ground state's two gaps alone don't show whether spin–orbit coupling has inverted the bands.", "Without spin–orbit coupling, the gap in r²SCAN+rVV10 of a compound of Pb, Bi or Po can be far wider than the real one, as it is in PbTe and Bi₂Te₃.", "With spin–orbit coupling a gap in r²SCAN+rVV10 is usually too narrow, unless the bands are inverted, so it needn't be nearer the real one than the gap without."], "values": {"mean_charges_e": {"Tl": 0.44, "Bi": 0.82, "In": 0.92, "Te": -0.65}, "mean_basin_volumes_Å3": {"Tl": 31.6, "Bi": 27.0, "In": 20.3, "Te": 39.5}}, "structure": {"cell": {"a": 7.713, "b": 13.342, "c": 8.3, "beta": 108.06}, "sites": [["Tl", "2a", 0, 0, 0], ["Tl", "4g", 0, 0.3279, 0], ["Bi", "4h", 0, 0.1658, 0.5], ["In", "2d", 0, 0.5, 0.5], ["Te", "4i", 0.2547, 0, 0.7236], ["Te", "8j", 0.2326, 0.3401, 0.7187]], "relaxed_in": "r²SCAN+rVV10", "starting_structure": "a calculated one from the Alexandria database"}, "ground_state": {"method": "r²SCAN+rVV10", "program": "our DFT code", "energy_above_hull_meV_per_atom": 28, "magnetic_order": "none"}, "run_times": {"this_property": ["Our DFT code, r²SCAN+rVV10 single point with Bader charges (12 atoms, 100 k-points): 19 s on 16 vCPUs (Intel Xeon)."]}}